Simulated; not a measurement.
{"material": "Au3Cd", "structure_type": "space group Pm-3m", "space_group": "Pm-3m (221)", "method": "Plane-wave PAW DFT, on a perfect, fully ordered crystal. r²SCAN, PBEsol and RPBE each relaxed it at 0 K within its space group, and searched its primitive cell for a lower electronic or magnetic state. Each keeps its own lattice. The main method is r²SCAN, whose lattice and moments any further method takes, with no such search. Spin–orbit coupling is left out unless it's named. Each film or square line is a flawless single crystal at 295 K, with the bulk's bands, and with walls that are assumed to scatter every electron diffusely. Grain boundaries, liners, surface states and confinement are left out, so the narrowest widths only show that model's limit. It's solved in the relaxation-time approximation, in which each state takes the transport time of the nearest patch of the Fermi surface in the bulk's full Boltzmann solution for scattering by phonons. A mean is over 192 evenly spread orientations, as for long grains in series.", "lab_check": "This model passed its lab check on elemental metals' films. With diffuse faces the main method differed from 16 measured rises in resistivity of thin single-crystal films, of 6 elemental metals and nearly all from one laboratory, by 39% on average (12 too low), where our limit for passing is 50%, and gave about half of the one magnet's. It differed from 12 less certain values by a factor of 1.5 on average. An earlier study of this model missed a stricter limit on more films. Lines are unchecked. No compound has a firm check.", "conventional_cell_by_method": {"r²SCAN": {"a_A": 4.1618}, "PBEsol": {"a_A": 4.1203}, "RPBE": {"a_A": 4.2468}}, "primitive_cell_in_r²SCAN": {"vectors_A": [[4.1618, 0.0, 0.0], [0.0, 4.1618, 0.0], [0.0, 0.0, 4.1618]], "fractional_sites": [["Au", 0.0, 0.5, 0.5], ["Au", 0.5, 0.0, 0.5], ["Au", 0.5, 0.5, 0.0], ["Cd", 0.0, 0.0, 0.0]]}, "largest_difference_from_a_fuller_solution_on_the_Cartesian_axes_at_5_to_20_nm_percent": {"r²SCAN": 0.5, "PBEsol": 0.8, "RPBE": 0.6, "r²SCAN with spin–orbit coupling": 0.5}, "widths_nm": [2, 3, 4, 5, 7, 10, 15, 20, 30, 50], "mean_resistivity_uohm_cm": {"r²SCAN": {"bulk": 6.22, "film": [24.4, 19.0, 16.1, 14.3, 12.1, 10.4, 9.01, 8.29, 7.56, 6.99], "line": [49.1, 35.0, 27.8, 23.5, 18.5, 14.8, 11.8, 10.4, 8.89, 7.75]}, "PBEsol": {"bulk": 5.63, "film": [23.7, 18.3, 15.5, 13.7, 11.6, 9.85, 8.46, 7.73, 7.0, 6.42], "line": [48.7, 34.5, 27.4, 23.0, 18.1, 14.3, 11.3, 9.83, 8.35, 7.19]}, "RPBE": {"bulk": 7.24, "film": [26.3, 20.6, 17.6, 15.6, 13.4, 11.6, 10.1, 9.35, 8.6, 8.02], "line": [51.5, 36.9, 29.5, 25.1, 19.9, 16.0, 13.0, 11.5, 9.96, 8.8]}, "r²SCAN with spin–orbit coupling": {"bulk": 7.62, "film": [26.8, 21.0, 18.0, 16.1, 13.8, 12.0, 10.5, 9.73, 8.98, 8.4], "line": [51.8, 37.2, 29.9, 25.4, 20.3, 16.4, 13.3, 11.8, 10.3, 9.18]}}, "least_and_most_of_the_orientations_tried_in_r²SCAN_uohm_cm": {"film": {"5 nm": [12.2, 16.6], "10 nm": [9.6, 11.3], "20 nm": [8.0, 8.61]}, "line": {"5 nm": [21.3, 26.8], "10 nm": [14.0, 16.1], "20 nm": [10.1, 10.8]}}, "by_top_face_in_r²SCAN_uohm_cm": {"(001), with the current along [100]": {"film": {"5 nm": 13.7, "10 nm": 10.2, "20 nm": 8.18}, "line": {"5 nm": 24.5, "10 nm": 15.1, "20 nm": 10.4}}, "(001), with the current at right angles to [100]": {"film": {"5 nm": 13.7, "10 nm": 10.2, "20 nm": 8.18}, "line": {"5 nm": 24.5, "10 nm": 15.1, "20 nm": 10.4}}, "(110), with the current along [001]": {"film": {"5 nm": 15.7, "10 nm": 10.9, "20 nm": 8.44}, "line": {"5 nm": 24.8, "10 nm": 15.3, "20 nm": 10.5}}, "(110), with the current at right angles to [001]": {"film": {"5 nm": 16.6, "10 nm": 11.3, "20 nm": 8.61}, "line": {"5 nm": 22.5, "10 nm": 14.5, "20 nm": 10.3}}, "(111), with the current along [10-1]": {"film": {"5 nm": 14.1, "10 nm": 10.3, "20 nm": 8.25}, "line": {"5 nm": 22.3, "10 nm": 14.3, "20 nm": 10.2}}, "(111), with the current at right angles to [10-1]": {"film": {"5 nm": 14.1, "10 nm": 10.3, "20 nm": 8.25}, "line": {"5 nm": 24.0, "10 nm": 15.0, "20 nm": 10.5}}}, "mean_resistivity_of_a_10_nm_line": {"range_across_methods_as_percent_of_their_mean": 14.0, "over_copper's_in_the_same_functional": {"r²SCAN": 1.82, "PBEsol": 1.78, "RPBE": 1.85, "r²SCAN with spin–orbit coupling": 2.02}}, "mean_resistivity_of_a_5_nm_line": {"range_across_methods_as_percent_of_their_mean": 9.8, "over_copper's_in_the_same_functional": {"r²SCAN": 1.62, "PBEsol": 1.61, "RPBE": 1.62, "r²SCAN with spin–orbit coupling": 1.75}}, "run_times": ["r²SCAN relaxation of the crystal, with a search for lower electronic states, in the DFT code (4 atoms): 20 s on 32 vCPUs (Intel Xeon).", "PBEsol relaxation of the crystal, with a search for lower electronic states, in the DFT code (4 atoms): 19 s on 32 vCPUs (Intel Xeon).", "RPBE relaxation of the crystal, with a search for lower electronic states, in the DFT code (4 atoms): 46 s on 32 vCPUs (Intel Xeon).", "r²SCAN phonons and phonon-limited resistivity, in the DFT code (4 atoms): 330 s on 32 vCPUs (AMD EPYC).", "PBEsol phonons and phonon-limited resistivity, in the DFT code (4 atoms): 189 s on 32 vCPUs (AMD EPYC).", "RPBE phonons and phonon-limited resistivity, in the DFT code (4 atoms): 174 s on 32 vCPUs (AMD EPYC).", "r²SCAN with spin–orbit coupling phonons and phonon-limited resistivity, in the DFT code (4 atoms): 5,193 s on 32 vCPUs (Intel Xeon)."]}